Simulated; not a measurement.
{"formula": "ScRu4ZnGa2", "space_group": "P4/mmm", "property": "magnetocrystalline anisotropy and orbital moments", "method": {"name": "r²SCAN with spin–orbit coupling, in the projected form, by second variation, summed by tetrahedra, without the spins' canting", "program": "dft", "known_error": "On 20 ferromagnetic metals in our tests, given their measured structures and orders, it had the measured easy direction for 16 and the anisotropy constant within a factor of two for 10, but another order can reverse its sign. r²SCAN has no unique form for spins that can tilt. On 60 random magnets with small cells, in the DFT code but with smearing, older PAW data and coarser k-meshes, the spin–orbit part in its multicollinear form, which we trust less, differed from the projected form's by a median of 21%, and had the other sign for 6."}, "notes": ["The anisotropy is for 0 K, and includes the dipolar energy. We haven't tested the orbital moments against measurements."], "caution": "Some of these results are doubtful; see the notes after them.", "structure": {"cell": {"a": 4.309, "c": 6.103}, "sites": [["Sc", "1a", 0, 0, 0], ["Ru", "4i", 0, 0.5, 0.2653], ["Zn", "1d", 0.5, 0.5, 0.5], ["Ga", "1b", 0, 0, 0.5], ["Ga", "1c", 0.5, 0.5, 0]], "relaxed_in": "r²SCAN", "starting_structure": "a calculated one from the Open Quantum Materials Database"}, "values": {"anisotropy_constant_MJ_per_m3": 0.012, "anisotropy_energy_meV_per_magnetic_atom": 0.0021, "easy_axis": "c", "direction_is_clear_of_the_k_point_error": false, "spin_magnetisation_T": 0.19, "orbital_moments_μB": {"spins along c": {"Sc": -0.002, "Ru": 0.054}, "spins along a": {"Sc": -0.004, "Ru": 0.056}}}, "ground_state": {"method": "r²SCAN", "program": "dft", "energy_above_hull_meV_per_atom": 69, "magnetic_order": "ferromagnetic"}, "notes_on_the_results": {"notes": ["Spin–orbit coupling is added to the collinear state by second variation. In r²SCAN the spin moments within atomic spheres are Sc −0.07, Ru 0.48 μB.", "The easy axis comes out as c. Spins at right angles to it, along a, cost 0.0021 meV per magnetic atom more, so K = 0.012 MJ/m³, to within about 0.059 from the k-points and how they are summed. K is too near its error, so which direction is easier isn't settled.", "In meV per magnetic atom, the energy along a less that along c is made of −0.0034 from spin–orbit coupling in second variation with smearing, +0.0055 from removing the smearing and +0.0000 from the dipolar fields between the atoms (without a sample's shape). Half the change in each element's spin–orbit energy is Sc +0.0000, Ru +0.0054, Zn −0.0013, Ga −0.0031. That splits what two elements cause together equally between them, and would add up to the first part if second order were exact. Here the shares add up to +0.0010, which is far from it, so they are at best a rough guide to which element causes the anisotropy.", "Orbital moments are means over a site's atoms, projected on orthogonalised (Löwdin) atomic orbitals, in second variation, and positive where parallel to the atom's spin.", "The anisotropy field 2|K|/M would be 0.152 T and the hardness 0.62, but no field, magnetic hardness or energy product is given as a value, since K's sign isn't settled.", "The dipolar part is summed over the spin density of the run without spin–orbit coupling. It leaves out each atom's field on itself, taking an atom to be all the points that lie nearest to it. With touching spheres as the atoms, it would be +0.0001 meV per magnetic atom, in place of +0.0000.", "In its projected form, r²SCAN sees the spin density only along the direction that is being tested, so a tilt of the spins away from that direction has no exchange field. Symmetry lets the spins cant when they lie along some of these directions. The projected form leaves out the energy of that canting, which can exceed the whole anisotropy, and reverse its sign.", "By the DFT code's own check, second variation's spin–orbit part may be off even in sign, through terms of higher order in the coupling or too coarse a k-mesh.", "The finest k-mesh has 3,456 points. The directions' energies are summed on it by tetrahedra, which have no smearing but converge more slowly with the k-mesh. The density, the spin and orbital moments and the elements' shares have a Gaussian smearing of 0.1 eV. The PAW data and the cutoff, of 495 eV, are the defaults of the DFT code.", "The remaining notes are on the crystal's structure and ground state.", "DFT often gives a metal weak moments that the real one lacks, so this one's may not be real.", "The ground state leaves out spin–orbit coupling, which is strong on Ru, and can change or remove the moments, and with them the order and any gap."]}, "run_times": {"this_property": ["r²SCAN single point (8 atoms, 432 k-points, spin-polarised): 12 s on 4 vCPUs (Intel Xeon).", "NumPy and SciPy, dipolar sum over the spin density: 2 s on 4 vCPUs (Intel Xeon).", "r²SCAN single point with force-theorem magnetic anisotropy, continued from the converged state (8 atoms, 432 k-points, 3,456-point k-mesh for the non-self-consistent bands, spin-polarised): 2.2 min on 4 vCPUs (Intel Xeon).", "Together these used 9.6 vCPU-minutes."]}}